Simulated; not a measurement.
{"formula": "VBrCl", "space_group": "P3m1", "property": "electric field gradients and quadrupole couplings", "method": {"name": "r²SCAN+U+rVV10 (U = 1 eV on V)", "program": "dft", "known_error": "In our tests on 74 crystals, none a known magnet or with a U, 83 quadrupole couplings lay typically 10% from the measured ones, but small ones can be far off, and in four salts with nearly degenerate d orbitals Fe's Mössbauer splittings were mostly 1.6 to 3 times too large."}, "notes": ["The gradients are for atoms at rest. Vzz is the tensor's principal value of largest size. A coupling is the size of eQVzz/h, for the isotope's tabulated quadrupole moment Q (Stone, IAEA, INDC(NDS)-0833, 2021).", "The gradients are those of the magnetic state, whose order, uneven filling of the orbitals or slight distortion can give a site a gradient or an asymmetry that the structure's symmetry forbids. Where it makes a site's atoms differ, the largest is given. An NQR line leaves out the hyperfine field of that order, which would split it.", "The remaining notes are on the crystal's structure and ground state.", "In our tests on five chlorides and bromides, the gap in r²SCAN with a U was up to 1.5 eV too narrow.", "r²SCAN+U+rVV10 can choose the wrong magnetic order, or give one to a crystal that really has none."], "caution": "Some of these results are doubtful; see the notes after them.", "values": {"sites": {"V": {"Vzz_1e21_V_per_m2": -0.151, "asymmetry": 0.51, "isotope": "51V", "quadrupole_coupling_size_MHz": 0.19, "highest_NQR_line_MHz": 0.04}, "Br": {"Vzz_1e21_V_per_m2": -0.79, "asymmetry": 0.96, "isotope": "79Br", "quadrupole_coupling_size_MHz": 5.91, "highest_NQR_line_MHz": 3.38}, "Cl": {"Vzz_1e21_V_per_m2": -3.22, "asymmetry": 0.14, "Vzz_axis": "along c", "isotope": "35Cl", "quadrupole_coupling_size_MHz": 6.36, "highest_NQR_line_MHz": 3.19}}}, "structure": {"cell": {"a": 3.684, "c": 6.004}, "sites": [["V", "1a", 0, 0, 0], ["Br", "1b", "1/3", "2/3", 0.2568], ["Cl", "1c", "2/3", "1/3", 0.7759]], "relaxed_in": "r²SCAN+U+rVV10 (U = 1 eV on V)", "starting_structure": "a calculated one from the Alexandria database"}, "ground_state": {"method": "r²SCAN+U+rVV10", "program": "dft", "energy_above_hull_meV_per_atom": 10, "magnetic_order": "antiferromagnetic"}, "notes_on_the_results": {"notes": ["Among the atoms of Cl, Vzz lies along 2 different directions.", "By Löwdin's projections, Cl's p orbital along the axis of Vzz holds 1.87 electrons, and the two across it 1.82 each on average. These counts move charge from anions to cations, so they compare only between sites with like neighbours, and to about 0.03 electron. In our tests an imbalance of under 0.2 electron followed the gradient poorly.", "Where the asymmetry is near 1, Vzz's sign and axis say little.", "The remaining notes are on the crystal's structure and ground state.", "A non-collinear magnetic order, of which none was calculated, is likely to be lower.", "In its magnetic order, a distortion strains the crystal by up to 0.6% and shifts atoms by up to 0.03 Å, which is averaged out in the structure that is given."]}, "run_times": {"this_property": ["r²SCAN+U+rVV10 single point with electric field gradients (12 atoms, 288 k-points, spin-polarised): 41 s on 16 vCPUs (Intel Xeon).", "r²SCAN+U+rVV10 single point (12 atoms, 288 k-points, spin-polarised): 46 s on 16 vCPUs (Intel Xeon).", "Together these used 23 vCPU-minutes."]}}